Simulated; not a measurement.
{"material": "amorphous Al₆₂Mg₂₃Na₁₅ oxide", "family": "silicate glasses and oxynitrides", "design": {"base": "Al", "second": "Na", "second_percent": 15, "third": "Mg", "third_percent": 23, "fourth": null, "fourth_percent": 0, "nitrogen": 0}, "nominal_atomic_percent": {"Al": 27.74, "Mg": 10.29, "Na": 6.71, "O": 55.26}, "method": "One cell of this glass, which learned potentials quenched from the melt and DFT then relaxed. One cell's values scatter about the glass's. Springs kept the hot anions from pairing. So fast a quench leaves more disorder than a real glass has, and the composition may really crystallise or unmix. VASP then calculated the cells in r²SCAN+rVV10 at one k-point, without spin. A cell counts as relaxed if no force is over 0.15 eV/Å. A learned potential proposes how the ions follow a strain or a field, and directions in which it slides are pinned. That can leave one cell's modulus a fifth too high. The moduli are Voigt's averages, an upper bound. Neighbours are counted within 1.32 times the cation's usual distance to its three nearest anions, and their means are over the cations. The mean bond length averages each kind of bond's median. The formation energy is from the elements' crystals and molecules, whose runs had their own cutoff and k-meshes, with no correction. The electrons' responses are plain r²SCAN's. The spectrum is of independent electrons on a finer mesh, with the empty bands raised by HSE06's shift. Tauc's line is fitted where α is 30,000 to 200,000 per cm, and no gap is given where it ends well below the cells' lowest transitions. The index is at 633 nm, from ε∞ in a finite field, with that spectrum's dispersion.", "check_against_measurements": {"summary": "Against measurements on dense films and bulk glasses of oxides and oxynitrides, this method's mean error, and its root-mean-square error in a change, were: density 1% low and 5% (45 cases); Young's modulus 18% low and 21% (29 cases); index 1% high and 3% (34 cases); dielectric constant κ 3% low and 37% (76 cases); Tauc gap 13% low and 23% (31 cases, and 1 with no value). Over amorphous materials of all sorts, they were 1% high and 2% for 50 bond lengths, and 1% high and 13% for 53 coordination numbers. No formation energy or thermal conductivity was compared.", "properties": {"density": {"bar": "met", "least_change_taken_as_resolved": "12%"}, "Young's modulus": {"bar": "missed, with an error in a change of 21% (23% among films), against a bar of 11% and 64% for predicting no change", "least_change_taken_as_resolved": "26%"}, "refractive index": {"bar": "missed, with an error in a change of 4.1% among films, against a bar of 3.5% and 19% for predicting no change", "least_change_taken_as_resolved": "7%"}, "dielectric constant κ": {"bar": "missed, with an error in a change of 37% (45% among films), against a bar of 15% and 90% for predicting no change", "least_change_taken_as_resolved": "45%"}, "Tauc gap": {"bar": "missed, with an error in a change of 23%, against a bar of 9% and 39% for predicting no change", "least_change_taken_as_resolved": "26%"}, "mean bond length": {"bar": "missed, with an error in a change of 2.7% among films, against a bar of 2% and 22% for predicting no change", "least_change_taken_as_resolved": "4%"}, "mean coordination number": {"bar": "missed, with an error in a change of 13% (15% among films), against a bar of 10% and 69% for predicting no change", "least_change_taken_as_resolved": "17%"}}}, "atoms_in_the_cell": {"Al": 27, "Mg": 10, "Na": 7, "O": 54}, "density_g_per_cm3": 2.853, "youngs_modulus_gpa": 113.719, "mean_coordination": 4.545, "mean_bond_length_angstrom": 1.966, "formation_energy_ev_per_atom": -3.028, "static_dielectric_constant": 7.652, "refractive_index": 1.623, "tauc_gap_ev": 5.078, "bulk_modulus_gpa": 85.641, "shear_modulus_gpa": 44.467, "electronic_dielectric_constant": 2.593, "hse06_gap_between_levels_at_gamma_ev": 5.145, "failures": [], "structure_from_the_learned_potential": {"cubic_cell_side_angstrom": 10.512, "positions_angstrom": {"Al": [[6.99, 0.664, 8.82], [10.06, 6.641, 10.314], [6.247, 7.059, 6.946], [1.043, 7.966, 5.288], [2.906, 4.652, 0.925], [9.192, 8.653, 6.45], [10.151, 6.119, 3.194], [0.502, 5.743, 7.432], [6.085, 6.153, 4.091], [4.096, 8.594, 5.033], [0.227, 0.253, 8.094], [3.983, 4.006, 3.374], [6.93, 2.921, 6.943], [3.669, 1.17, 4.236], [7.91, 8.593, 3.885], [2.279, 7.822, 0.42], [4.655, 6.623, 9.822], [8.152, 8.593, 8.882], [7.538, 2.93, 9.972], [3.167, 10.453, 1.387], [0.453, 0.653, 5.28], [8.936, 1.015, 2.825], [4.621, 2.048, 8.298], [2.17, 2.114, 9.839], [9.791, 1.645, 0.126], [2.777, 6.354, 3.256], [5.909, 5.075, 1.383]], "Mg": [[3.848, 4.755, 8.009], [9.608, 3.215, 5.14], [2.136, 7.903, 8.132], [9.811, 3.619, 8.524], [4.507, 9.863, 9.601], [6.125, 10.143, 6.226], [2.977, 10.38, 6.746], [4.962, 8.12, 2.13], [6.725, 3.117, 3.865], [8.682, 4.165, 1.844]], "Na": [[5.217, 1.793, 1.306], [1.115, 2.597, 2.545], [7.606, 5.665, 9.082], [1.807, 2.988, 6.549], [8.695, 5.654, 5.659], [10.287, 9.142, 1.686], [7.177, 9.382, 0.933]], "O": [[7.827, 9.277, 5.503], [1.846, 3.347, 0.484], [1.667, 9.839, 8.043], [9.983, 6.022, 1.443], [9.291, 3.301, 0.066], [4.512, 4.02, 1.671], [0.055, 9.44, 5.318], [7.878, 3.487, 8.317], [1.176, 6.811, 3.948], [10.448, 4.258, 6.673], [9.097, 7.31, 3.955], [4.529, 0.346, 7.835], [3.743, 5.145, 9.929], [10.496, 1.389, 6.788], [0.982, 7.526, 9.851], [5.265, 8.32, 6.303], [9.344, 9.617, 8.019], [2.587, 8.478, 5.968], [0.497, 1.515, 9.373], [6.564, 5.923, 5.703], [3.104, 1.136, 2.622], [7.034, 4.327, 0.36], [4.711, 2.646, 4.185], [6.746, 4.952, 2.954], [3.595, 8.05, 9.669], [2.214, 1.084, 5.289], [4.371, 5.625, 3.974], [7.767, 2.283, 2.458], [8.266, 1.12, 9.921], [10.027, 1.547, 4.132], [1.997, 9.191, 1.403], [3.601, 7.964, 3.505], [6.372, 7.791, 3.457], [10.016, 5.553, 8.913], [2.712, 6.435, 1.44], [5.233, 3.346, 7.271], [2.232, 5.917, 7.525], [4.828, 9.782, 1.155], [8.694, 7.784, 10.28], [10.49, 7.262, 6.569], [5.559, 6.719, 0.833], [6.65, 9.499, 9.176], [8.29, 9.892, 2.786], [5.925, 1.922, 9.598], [3.005, 2.759, 8.427], [4.534, 10.339, 4.954], [9.702, 4.485, 3.614], [2.36, 4.5, 2.994], [6.998, 1.137, 7.157], [7.709, 3.268, 5.463], [3.209, 0.812, 10.356], [10.192, 0.912, 1.583], [7.903, 7.544, 7.489], [5.478, 6.303, 8.325]]}}, "structure_relaxed_by_dft": {"cubic_cell_side_angstrom": 10.513, "positions_angstrom": {"Al": [[6.989, 0.67, 8.816], [10.059, 6.643, 10.321], [6.248, 7.052, 6.947], [1.044, 7.961, 5.293], [2.899, 4.652, 0.931], [9.189, 8.648, 6.445], [10.156, 6.116, 3.207], [0.497, 5.743, 7.439], [6.086, 6.155, 4.088], [4.093, 8.595, 5.043], [0.225, 0.252, 8.089], [3.978, 4.002, 3.372], [6.925, 2.928, 6.942], [3.675, 1.171, 4.239], [7.919, 8.588, 3.89], [2.277, 7.823, 0.416], [4.656, 6.625, 9.825], [8.152, 8.596, 8.879], [7.538, 2.937, 9.977], [3.167, 10.465, 1.385], [0.458, 0.646, 5.274], [8.949, 1.008, 2.819], [4.612, 2.052, 8.304], [2.158, 2.115, 9.834], [9.79, 1.648, 0.121], [2.778, 6.36, 3.253], [5.906, 5.078, 1.382]], "Mg": [[3.834, 4.753, 8.024], [9.608, 3.204, 5.144], [2.124, 7.904, 8.133], [9.811, 3.623, 8.531], [4.504, 9.865, 9.605], [6.13, 10.139, 6.229], [2.977, 10.381, 6.754], [4.97, 8.138, 2.137], [6.74, 3.121, 3.86], [8.684, 4.178, 1.841]], "Na": [[5.22, 1.787, 1.311], [1.119, 2.598, 2.537], [7.614, 5.671, 9.079], [1.801, 2.991, 6.541], [8.697, 5.632, 5.652], [10.3, 9.134, 1.691], [7.189, 9.366, 0.937]], "O": [[7.824, 9.278, 5.504], [1.838, 3.35, 0.475], [1.667, 9.839, 8.047], [9.985, 6.034, 1.453], [9.291, 3.306, 0.068], [4.51, 4.022, 1.67], [0.058, 9.437, 5.321], [7.878, 3.489, 8.318], [1.181, 6.804, 3.954], [10.443, 4.257, 6.678], [9.101, 7.3, 3.98], [4.527, 0.347, 7.841], [3.745, 5.146, 9.938], [10.507, 1.386, 6.78], [0.975, 7.532, 9.853], [5.265, 8.319, 6.31], [9.345, 9.617, 8.018], [2.587, 8.478, 5.974], [0.491, 1.519, 9.364], [6.565, 5.922, 5.7], [3.114, 1.147, 2.621], [7.036, 4.337, 0.359], [4.721, 2.645, 4.182], [6.744, 4.952, 2.952], [3.592, 8.048, 9.669], [2.218, 1.085, 5.289], [4.371, 5.625, 3.964], [7.777, 2.278, 2.455], [8.261, 1.13, 9.921], [10.035, 1.546, 4.128], [2.006, 9.194, 1.399], [3.607, 7.966, 3.508], [6.382, 7.792, 3.451], [10.016, 5.552, 8.922], [2.703, 6.437, 1.438], [5.229, 3.351, 7.28], [2.23, 5.918, 7.533], [4.833, 9.792, 1.149], [8.686, 7.78, 10.281], [10.498, 7.265, 6.581], [5.549, 6.725, 0.841], [6.65, 9.506, 9.171], [8.317, 9.881, 2.787], [5.923, 1.93, 9.596], [2.992, 2.76, 8.421], [4.538, 10.339, 4.958], [9.697, 4.48, 3.617], [2.359, 4.501, 2.983], [6.993, 1.141, 7.15], [7.712, 3.272, 5.464], [3.206, 0.821, 10.354], [10.201, 0.909, 1.574], [7.904, 7.544, 7.485], [5.493, 6.31, 8.339]]}}, "run_times": ["melt and quench on the learned potential PET-MAD-S 1.6 (with VASP's single points, to correct its pressure), 6 runs (98 to 101 atoms): 5,617 to 5,772 s each on 4 vCPUs (AMD EPYC).", "r²SCAN+rVV10 relaxation in VASP, 6 runs (98 to 101 atoms): 350 to 676 s each on 16 vCPUs (AMD EPYC, Intel Xeon).", "r²SCAN response to a field in VASP, 4 runs (98 to 99 atoms): 545 to 1,144 s each on 16 vCPUs (AMD EPYC, Intel Xeon).", "r²SCAN+rVV10 force constants in VASP, 4 runs (98 to 99 atoms): 942 to 1,065 s each on 16 vCPUs (AMD EPYC).", "r²SCAN+rVV10 elastic constants in VASP, 6 runs (98 to 101 atoms): 1,039 to 1,966 s each on 16 vCPUs (AMD EPYC, Intel Xeon).", "HSE06 levels in VASP, 4 runs (98 to 99 atoms): 106 to 150 s each on 16 vCPUs (AMD EPYC, Intel Xeon).", "r²SCAN optical spectrum in VASP, 4 runs (98 to 99 atoms): 260 to 579 s each on 16 vCPUs (AMD EPYC)."]}